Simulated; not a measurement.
{"formula": "Sn5(BF4)F9", "space_group": "P2_1/c", "property": "point defect", "of": {"defect": "interstitial H"}, "method": {"name": "DD-RSH-CAM supercell at one k-point, with the atoms held where r²SCAN+rVV10 left them after a search in PBEsol, and corrected for its size", "program": "VASP 6.6.1, with our DFT code for the band gap and the permittivities, and pydefect 0.10.1 for the correction", "known_error": "Hydrogen's levels were 0.13 eV from measured ones on average in eight semiconductors, though in wide gaps it came out deep where a shallow state is also seen."}, "notes": ["Charges from +1 to −1 were calculated, in a supercell of 152 atoms whose images lie 13.8 Å apart. There, at one mean-value k-point, away from Γ, VASP relaxed twelve defect structures with PBEsol, and then, with r²SCAN+rVV10, the best at each charge that the defect held. A relaxation stops, often at its first step in the second functional, once it is predicted to gain under 4 meV more in the first or 8 meV in the second, and that gain is counted. One that runs out of steps may have up to 50 meV left. The size correction (after Kumagai and Oba) uses a static permittivity of 10.8 to 17.4 by axis.", "Only its likeliest places were calculated, so a lower one may have been missed. Only the nearest neighbours are listed, so longer bonds may be left out.", "In our tests on seven alkali halides, DD-RSH-CAM's gap was within 0.45 eV of the measured one in five, and 0.8 and 1.3 eV too wide in the two fluorides. So this gap may be too wide, and levels may lie nearer one edge or both than is given.", "The remaining notes are on the crystal's structure and ground state.", "The gap of a halide in r²SCAN+rVV10 is typically 25 to 35% too narrow, by our tests."], "caution": "Some of these results are doubtful; see the notes after them.", "structure": {"cell": {"a": 13.453, "b": 7.546, "c": 13.801, "beta": 119.36}, "sites": [["Sn", "4e", 0.0517, 0.109, 0.3423], ["Sn", "4e", 0.1251, 0.5961, 0.5054], ["Sn", "4e", 0.2348, 0.084, 0.6811], ["Sn", "4e", 0.2982, 0.6096, 0.8183], ["Sn", "4e", 0.3791, 0.16, 0.9984], ["B", "4e", 0.4237, 0.6989, 0.1328], ["F", "4e", 0.0132, 0.1396, 0.9541], ["F", "4e", 0.078, 0.0908, 0.6834], ["F", "4e", 0.1179, 0.0162, 0.5026], ["F", "4e", 0.1452, 0.6229, 0.8242], ["F", "4e", 0.1934, 0.0307, 0.1639], ["F", "4e", 0.2017, 0.6952, 0.176], ["F", "4e", 0.2266, 0.1545, 0.0014], ["F", "4e", 0.2713, 0.1677, 0.3666], ["F", "4e", 0.3038, 0.5249, 0.3711], ["F", "4e", 0.3645, 0.6373, 0.6088], ["F", "4e", 0.3555, 0.5749, 0.0509], ["F", "4e", 0.445, 0.6388, 0.2362], ["F", "4e", 0.4741, 0.2244, 0.3688]], "relaxed_in": "r²SCAN+rVV10", "starting_structure": "a calculated one from the Materials Project"}, "values": {"host_band_gap_eV": 6.48, "stable_charges": [1, -1], "transition_levels": [{"charges": "+1/-1", "above_valence_band_eV": 3.83, "below_conduction_band_eV": 2.65}]}, "ground_state": {"method": "r²SCAN+rVV10", "program": "our DFT code", "energy_above_hull_meV_per_atom": 0, "magnetic_order": "none"}, "notes_on_the_results": {"notes": ["VASP then ran DD-RSH-CAM on three of the defect's structures and on the perfect cell, with the atoms held. Those are the states that were stable in r²SCAN or might become so, and the hybrid hasn't tested any other charge. The valence-band top is the perfect cell's highest level, moved by r²SCAN's step from its k-point to the true top, and the gap of 6.5 eV is DD-RSH-CAM's by our DFT code. These values leave out spin–orbit coupling, which narrows the ground state's gap by 0.03 eV. DD-RSH-CAM's share of exact exchange falls from 100% at short range to 34% at long range, which is the inverse of the crystal's electronic permittivity, and is half way between at 0.4 Å.", "As the Fermi level rises through the gap, the defect's charge goes from +1 to −1. (+1/−1) lies 3.83 eV above the valence-band top and 2.65 eV below the conduction-band bottom. It takes more than one electron at once (negative U), and there the charge 0 lies 0.75 eV higher.", "Counting from the valence-band top, the study from r²SCAN+rVV10's energies, in HSE06's gap of 4.9 eV, has (+1/−1) at 2.73 eV. That puts (+1/−1) 2.19 eV below HSE06's conduction-band bottom.", "At a charge of +1, it has 2 F at 1.14 Å. At a charge of −1, it has 1 Sn at 1.79 Å, and 2 F atoms have moved 0.7 to 0.9 Å away from it.", "At a charge of +1, DD-RSH-CAM leaves a force of 0.9 eV/Å, net of any in the perfect cell, on an atom, so that state might gain up to some tenths of an eV by relaxing.", "At a charge of −1 at least one starting structure didn't settle, or rearranged the whole cell, and is left out.", "The remaining notes are on the crystal's structure and ground state.", "The crystal's relaxation moved far from the starting structure."]}, "run_times": {"this_property": ["Our DFT code, r²SCAN DFPT permittivity and Born charges with their ground state (76 atoms, 9 k-points, further k-points of its own for the field's response): 2.4 min on 16 vCPUs (Intel Xeon).", "Our DFT code, RPA@r²SCAN dielectric matrix at one q-point with its ground state (76 atoms, 1 k-point, 5,094 empty bands, 100 eV screening cutoff): 14 min on 16 vCPUs (Intel Xeon).", "Our DFT code, DD-RSH-CAM single point (76 atoms, 9 k-points): 21 min on 32 vCPUs (Intel Xeon).", "Our DFT code, DD-RSH-CAM's screened stand-in single point with band energies (76 atoms, 9 k-points, bands at 3 k-points): 45 min on 32 vCPUs (Intel Xeon).", "Our DFT code, r²SCAN single point, 2 runs (76 atoms): 9 s (9 k-points) and 35 s (45 k-points) on 16 vCPUs (AMD EPYC).", "Our DFT code, r²SCAN single point with band energies, 4 runs (76 atoms): from 26 s (24 k-points, bands at 4 k-points) to 70 s (9 k-points, bands at 52 k-points) on 16 vCPUs (AMD EPYC), summing to 3.1 min.", "Our DFT code, HSE06 single point with band energies (76 atoms, 9 k-points, bands at 3 k-points): 11 min on 32 vCPUs (AMD EPYC).", "Our DFT code, r²SCAN DFPT Γ-point phonons, permittivity and Born charges with their ground state (76 atoms, 9 k-points, further k-points of its own for the field's response): 6.0 min on 16 vCPUs (AMD EPYC).", "pydefect, finite-size charge corrections, 15 runs: 2 to 3 s each on 4 vCPUs, summing to 34 s.", "Its runs, timed or not, include those on the perfect crystal, and the semilocal search for the defect's structures."]}}